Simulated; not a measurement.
{"formula": "MnTi3(PO4)6", "space_group": "R3", "property": "electric field gradients and quadrupole couplings", "method": {"name": "r²SCAN+U (U = 1.7 eV on Mn and 1.4 eV on Ti)", "program": "dft", "known_error": "In our tests on 74 crystals, none a known magnet or with a U, 83 quadrupole couplings lay typically 10% from the measured ones, but small ones can be far off, and in four salts with nearly degenerate d orbitals Fe's Mössbauer splittings were mostly 1.6 to 3 times too large."}, "notes": ["The gradients are for atoms at rest. Vzz is the tensor's principal value of largest size. A coupling is the size of eQVzz/h, for the isotope's tabulated quadrupole moment Q (Stone, IAEA, INDC(NDS)-0833, 2021). A site's number counts its element's sites in the structure's order.", "The remaining notes are on the crystal's structure and ground state.", "r²SCAN+U can choose the wrong magnetic order, or give one to a crystal that really has none."], "caution": "Some of these results are doubtful; see the notes after them.", "values": {"sites": {"Mn": {"Vzz_1e21_V_per_m2": -0.73, "asymmetry": 0.83, "Vzz_axis": "towards a neighbouring O", "isotope": "55Mn", "quadrupole_coupling_size_MHz": 5.81, "highest_NQR_line_MHz": 1.58}, "Ti1": {"Vzz_1e21_V_per_m2": -0.5, "asymmetry": 0.77, "isotope": "49Ti", "quadrupole_coupling_size_MHz": 2.96, "highest_NQR_line_MHz": 0.594}, "Ti2": {"Vzz_1e21_V_per_m2": 0.6, "asymmetry": 0.87, "isotope": "49Ti", "quadrupole_coupling_size_MHz": 3.57, "highest_NQR_line_MHz": 0.702}, "Ti3": {"Vzz_1e21_V_per_m2": 1.42, "asymmetry": 0.27, "isotope": "49Ti", "quadrupole_coupling_size_MHz": 8.45, "highest_NQR_line_MHz": 1.8}, "P1": {"Vzz_1e21_V_per_m2": 1.35, "asymmetry": 0.18}, "P2": {"Vzz_1e21_V_per_m2": 1.28, "asymmetry": 0.38}, "O1": {"Vzz_1e21_V_per_m2": 9.02, "asymmetry": 0.14, "isotope": "17O", "quadrupole_coupling_size_MHz": 5.59, "highest_NQR_line_MHz": 1.67}, "O2": {"Vzz_1e21_V_per_m2": 9.24, "asymmetry": 0.14, "isotope": "17O", "quadrupole_coupling_size_MHz": 5.72, "highest_NQR_line_MHz": 1.71}, "O3": {"Vzz_1e21_V_per_m2": 9.19, "asymmetry": 0.14, "isotope": "17O", "quadrupole_coupling_size_MHz": 5.69, "highest_NQR_line_MHz": 1.7}, "O4": {"Vzz_1e21_V_per_m2": 11.3, "asymmetry": 0.37, "isotope": "17O", "quadrupole_coupling_size_MHz": 7.0, "highest_NQR_line_MHz": 2.05}, "O5": {"Vzz_1e21_V_per_m2": 8.97, "asymmetry": 0.07, "isotope": "17O", "quadrupole_coupling_size_MHz": 5.55, "highest_NQR_line_MHz": 1.66}, "O6": {"Vzz_1e21_V_per_m2": 9.23, "asymmetry": 0.21, "isotope": "17O", "quadrupole_coupling_size_MHz": 5.71, "highest_NQR_line_MHz": 1.7}, "O7": {"Vzz_1e21_V_per_m2": 8.73, "asymmetry": 0.23, "isotope": "17O", "quadrupole_coupling_size_MHz": 5.41, "highest_NQR_line_MHz": 1.61}, "O8": {"Vzz_1e21_V_per_m2": 11.1, "asymmetry": 0.28, "isotope": "17O", "quadrupole_coupling_size_MHz": 6.85, "highest_NQR_line_MHz": 2.03}}}, "structure": {"cell": {"a": 8.403, "c": 21.808}, "sites": [["Mn", "3a", 0, 0, 0.0009], ["Ti", "3a", 0, 0, 0.2156], ["Ti", "3a", 0, 0, 0.4932], ["Ti", "3a", 0, 0, 0.7114], ["P", "9b", 0.0045, 0.281, 0.1028], ["P", "9b", 0.0092, 0.7167, 0.6041], ["O", "9b", -0.0165, 0.8023, 0.2645], ["O", "9b", 0.0204, 0.8219, 0.546], ["O", "9b", 0.0707, 0.2205, 0.7571], ["O", "9b", 0.0677, 0.2087, 0.0483], ["O", "9b", 0.1488, 0.4829, 0.1089], ["O", "9b", 0.1536, 0.4789, 0.8283], ["O", "9b", 0.1749, 0.7136, 0.3249], ["O", "9b", 0.2018, 0.7443, 0.6162]], "relaxed_in": "r²SCAN+U (U = 1.7 eV on Mn and 1.4 eV on Ti)", "starting_structure": "a calculated one from the Alexandria database"}, "ground_state": {"method": "r²SCAN+U", "program": "dft", "energy_above_hull_meV_per_atom": 74, "magnetic_order": "ferromagnetic", "kind_of_order_is_decided_in_this_method": false}, "notes_on_the_results": {"notes": ["By Löwdin's projections, Mn's d orbitals hold 4.87 electrons, and dxy + dx²−y² − (dxz + dyz)/2 − dz² is −0.01, with z along the axis of Vzz. These counts move charge from anions to cations, so they compare only between sites with like neighbours, and to about 0.03 electron. A positive imbalance makes Vzz more positive, but uneven p orbitals, which aren't counted, often outweigh it.", "At Ti1, Ti2, Ti3, P1, P2, O1, O2, O3, O4, O5, O6, O7 and O8, a coarser mesh of k-points may change the gradient by up to a quarter, or by 0.04 × 10²¹ V/m² where it is small.", "The gradients are those of the magnetic state, whose order, uneven filling of the orbitals or slight distortion can give a site a gradient or an asymmetry that the structure's symmetry forbids. Where it makes a site's atoms differ, the largest is given. Vzz runs from +0.86 to +1.35 at P1, from +0.81 to +1.28 at P2, from +8.66 to +9.24 at O2, from +8.26 to +9.19 at O3, from +10.1 to +11.3 at O4, from +8.88 to +9.23 at O6, from −7.73 to +8.73 at O7 and from +9.0 to +11.1 at O8. An NQR line leaves out the hyperfine field of that order, which would split it.", "Where the asymmetry is near 1, Vzz's sign and axis say little.", "The remaining notes are on the crystal's structure and ground state.", "The magnetic order is undecided, since the lowest states are too close to rank with confidence.", "A distortion to a lower symmetry strains the crystal by up to 0.3% and shifts atoms by up to 0.08 Å, which is averaged out in the structure that is given.", "The electrons with a U may settle in several states, and this is the lowest that a search found in this cell.", "The ground state's Fermi level lies about 0.2 eV below a gap of about 1.9 eV, with 2 holes between them for every 34 atoms.", "The crystal comes out as a metal with its U, which suits insulators: a U favours moments, and an order of charges or orbitals that would open a gap can be missed."]}, "run_times": {"this_property": ["r²SCAN+U single point with electric field gradients, 2 runs (34 atoms, spin-polarised): 4.5 min (5×5×5 k-mesh) and 8.8 min (6×6×6 k-mesh) on 16 vCPUs (AMD EPYC).", "r²SCAN+U single point (34 atoms, 6×6×6 k-mesh, spin-polarised): 9.2 min on 16 vCPUs (AMD EPYC).", "Together these used 6.0 vCPU-hours."]}}